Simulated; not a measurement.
{"formula": "C3H10BF4N", "space_group": "P2_1/m", "property": "orbital make-up of the electronic states", "method": {"name": "r²SCAN+rVV10, with Löwdin's projections of the states", "program": "our DFT code", "known_error": "In our tests on 61 crystals, our DFT code and VASP agreed within 0.05 eV on a centre and 1 point on a share nine times in ten, but another choice of orbitals often changes a share by 10 to 60% of itself, and typically moves a centre by 0.1 eV, or by 0.3 for an early metal's d and 0.7 for a metal's p."}, "notes": ["Our DFT code projects the states on free atoms' orbitals, made orthogonal by Löwdin's method, and our own script averages over energy, so counts and shares are approximate.", "A shell's centre is the mean energy of the middle 80% of its filled states, over all its element's atoms, and its marks are the means around their 10% and 90% points. Its count includes its share of the bonds, so a formally empty shell has one too.", "Energies are from the valence-band top, and states are counted down to −12 eV. A shell may have gaps between its marks, so its centre is a mean and needn't be a level. Weight in a distant band can pull a mark far out, and the centre too.", "The shares of the highest filled and the lowest empty state are means over any states that are degenerate with them. Those within 0.3 eV can differ, since a flatter band nearby can outweigh that state.", "The remaining notes are on the crystal's structure and ground state.", "In a crystal of molecules, the gap in r²SCAN+rVV10 was typically 35 to 45% narrower than by G₀W₀ in our tests."], "caution": "Some of these results are doubtful; see the notes after them.", "structure": {"cell": {"a": 5.297, "b": 8.326, "c": 7.336, "beta": 104.1}, "sites": [["C", "2e", 0.1861, 0.25, 0.0791], ["C", "4f", 0.0682, 0.6024, 0.7372], ["H", "2e", 0.0203, 0.25, 0.9578], ["H", "2e", 0.244, 0.25, 0.3655], ["H", "4f", 0.0579, -0.0014, 0.2684], ["H", "4f", 0.1427, 0.6095, 0.612], ["H", "4f", 0.2278, 0.5975, 0.8626], ["H", "4f", 0.3026, 0.1426, 0.0794], ["B", "2e", 0.4773, 0.25, 0.7074], ["N", "2e", 0.0859, 0.25, 0.2518], ["F", "2e", 0.2049, 0.25, 0.6624], ["F", "2e", 0.5578, 0.25, 0.5368], ["F", "4f", 0.4268, 0.6128, 0.189]], "relaxed_in": "r²SCAN+rVV10", "starting_structure": "a measured one from the Crystallography Open Database"}, "values": {"filled_shells": {"C 2p": {"electrons_per_atom": 3.2, "centre_eV": -2.24, "lower_mark_eV": -5.1, "upper_mark_eV": -0.8}, "H 1s": {"electrons_per_atom": 0.7, "centre_eV": -3.72, "lower_mark_eV": -10.2, "upper_mark_eV": -0.9}, "B 2p": {"electrons_per_atom": 0.8, "centre_eV": -4.0, "lower_mark_eV": -4.3, "upper_mark_eV": -3.0}, "N 2p": {"electrons_per_atom": 3.8, "centre_eV": -5.55, "lower_mark_eV": -10.5, "upper_mark_eV": -1.0}, "F 2p": {"electrons_per_atom": 5.6, "centre_eV": -1.75, "lower_mark_eV": -4.6, "upper_mark_eV": -0.1}}, "shares_within_0.3_eV_of_the_valence_band_top_percent": {"F 2p": 92, "C 2p": 5, "H 1s": 2, "N 2p": 1}, "shares_within_0.3_eV_of_the_conduction_band_bottom_percent": {"H 1s": 32, "C 2p": 16, "N 2p": 1, "B 2p": 1, "F 2p": 1, "the rest": 49}, "shares_of_the_highest_filled_state_percent": {"F 2p": 87, "C 2p": 9, "H 1s": 3, "N 2p": 1, "the rest": 1}, "shares_of_the_lowest_empty_state_percent": {"H 1s": 42, "C 2p": 5, "N 2p": 2, "B 2p": 1, "F 2p": 1, "the rest": 49}}, "ground_state": {"method": "r²SCAN+rVV10", "program": "our DFT code", "energy_above_hull_meV_per_atom": 76, "magnetic_order": "none"}, "notes_on_the_results": {"notes": ["What a shell has below the lowest energy that is counted, as in the 2s bands of N, O and F, is left out, so its count can be short. That limit may run through a band here, so the marks and centres of H 1s and N 2p may depend on it.", "The rest of the states lies in shells that aren't named, such as most elements' outer s, or in no orbital, as between the atoms. At the conduction-band bottom it is so large that the named shells are a poor description.", "The remaining notes are on the crystal's structure and ground state.", "Its volume ends 6% smaller than in the measured structure from which it began. The calculation leaves out thermal and zero-point expansion."]}, "run_times": {"this_property": ["Our DFT code, r²SCAN+rVV10 single point with density of states (38 atoms, 60 k-points, 616-point k-mesh for the density of states): 33 s on 16 vCPUs (AMD EPYC)."]}}